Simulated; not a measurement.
{"formula": "V2WPd", "space_group": "Cmmm", "property": "plasma frequency and Fermi velocity", "method": {"name": "r²SCAN", "program": "The DFT code and BoltzTraP2 26.3.1", "known_error": "In our tests on 28 metals, its plasma frequencies missed the measured ones by 13% in the median and were mostly too high, most of all in the magnets Fe and FeSn, at 1.7 and 2.6 times the measured."}, "notes": ["BoltzTraP2 interpolated the bands from 2186 irreducible k-points. The sums over the Fermi surface are at 300 K, without spin–orbit coupling. The plasma frequency is Drude's, unscreened. All electrons are taken to have one mean free path λ, which isn't calculated. Correlations that make electrons heavier are left out.", "These are the figures of the magnetic order that is given, and can change much with that order.", "The remaining notes are on the crystal's structure and ground state.", "r²SCAN can give a metal moments that are too large, or that the real one lacks, and can choose the wrong order."], "values": {"plasma_frequency_eV": 4.18, "rms_fermi_velocity_1e5_m_per_s": 3.39, "resistivity_times_mean_free_path_1e-16_ohm_m2": 10.9, "lowest_plasma_frequency_eV": 2.97, "highest_plasma_frequency_eV": 5.0, "resistivity_times_mean_free_path_along_best_axis_1e-16_ohm_m2": 8.21, "resistivity_times_mean_free_path_along_worst_axis_1e-16_ohm_m2": 20.2}, "structure": {"cell": {"a": 3.179, "b": 4.278, "c": 8.525}, "sites": [["V", "4k", 0, 0, 0.2529], ["W", "2b", 0.5, 0, 0], ["Pd", "2c", 0.5, 0, 0.5]], "relaxed_in": "r²SCAN", "starting_structure": "a calculated one from the Alexandria database"}, "ground_state": {"method": "r²SCAN", "program": "dft", "energy_above_hull_meV_per_atom": 66, "magnetic_order": "antiferromagnetic"}, "notes_on_the_results": {"notes": ["The plasma frequency is 5.00 eV along b, 4.30 along a and 2.97 along c, with a root mean square of 4.18. On their own k-mesh, these sums have 0.84 states per eV and atom at the Fermi level.", "The resistivity times λ is 8.21 × 10⁻¹⁶ Ω m² along b, 9.73 along a and 20.2 along c, with a harmonic mean of 10.9."]}, "run_times": {"this_property": ["r²SCAN single point with band energies, 10 runs (8 atoms, 2,352 k-points, spin-polarised): from 35 s (bands at 120 k-points) to 2.3 min (bands at 729 k-points) on 16 vCPUs, summing to 14 min.", "BoltzTraP2, band interpolation and Boltzmann transport, 4 runs (8 atoms, 14 bands): from 5 s (120 irreducible k-points) to 31 s (2,186 irreducible k-points) on 4 vCPUs (AMD EPYC), summing to 49 s.", "Together these used 3.8 vCPU-hours."]}}